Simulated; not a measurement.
{"formula": "Ti2WRh9", "space_group": "P4/mmm", "property": "relaxed structure and formation energy", "method": {"name": "r²SCAN", "program": "dft", "known_error": "On alloys and other crystals with few anions or none in our tests, it missed measured formation enthalpies by 0.05 eV per atom and volumes by 1.5% on average. Its competing phases and elements may have used any of our builds. Put on one zero, their energies agreed within 0.13 meV per atom in nine of ten, but about one magnetic run in fifty ended in another state."}, "notes": ["A learned potential took the relaxation's first steps, and DFT finished it. No distortion of lower symmetry was looked for, except any that an order of spins or orbitals brings, so the crystal may be unstable against one.", "The values with spin–orbit coupling rest on a further run, with no atom moved. All the others leave it out.", "The hull is built from a list of measured and predicted phases of these elements, in the same method. Most of those were relaxed by a learned potential and then loosely by DFT, which in a few left the potential's cell as it was.", "In our tests the cohesive energies of 22 transition metals missed by 0.4 eV per atom on average, and a compound carries its elements' errors in proportion.", "The states at the Fermi level are averaged over about 0.1 eV.", "A label such as Rh1 counts that element's sites, in the structure's order.", "The formation energy is relative to ω-Ti (lower in r²SCAN than its usual form), bcc W and fcc Rh.", "Our list of phases has no other structure of this formula, so none was compared."], "values": {"formation_energy_eV_per_atom": -0.555, "energy_above_hull_meV_per_atom": 0, "cohesive_energy_eV_per_atom": 6.08, "band_gap_eV": 0.0, "states_at_fermi_level_per_eV_per_atom": 0.53, "unenhanced_sommerfeld_coefficient_mJ_per_K2_per_mol_of_atoms": 1.26, "density_g_per_cm3": 11.92, "volume_Å3_per_atom": 13.99, "magnetic_order": "none", "formation_energy_with_spin_orbit_eV_per_atom": -0.55, "band_gap_with_spin_orbit_eV": 0.0, "states_at_fermi_level_with_spin_orbit_per_eV_per_atom": 0.54, "dimensions_of_bonding": 3, "is_polar": false, "nearest_neighbours_Å": {"Ti–Rh": 2.67, "Rh–Rh": 2.68, "W–Rh": 2.68}, "neighbours": {"Ti": "12 Rh (4 at 2.67, 4 at 2.71 and 4 at 2.76 Å) [cuboctahedron]", "W": "12 Rh (8 at 2.68 and 4 at 2.70 Å) [cuboctahedron]", "Rh1": "8 Rh at 2.68 Å and 4 W at 2.70 Å [cuboctahedron]", "Rh2": "4 Ti at 2.67 Å and 8 Rh (4 at 2.70 and 4 at 2.71 Å) [cuboctahedron]", "Rh3": "4 Ti at 2.71 Å and 8 Rh (4 at 2.71 and 4 at 2.72 Å) [cuboctahedron]", "Rh4": "2 W at 2.68 Å, 8 Rh (2 at 2.68, 4 at 2.70 and 2 at 2.72 Å) and 2 Ti at 2.76 Å [cuboctahedron]"}, "shortest_distances_of_other_pairs_Å": {"Ti–Ti": 3.73, "W–W": 3.83, "Ti–W": 3.87}, "lowest_mixture_of_other_formulas": [{"formula": "TiWRh6", "space_group": "P-6m2", "share_of_atoms": 0.667, "formation_energy_eV_per_atom": -0.485, "structure_is_from": "OQMD"}, {"formula": "TiRh3", "space_group": "Pm-3m", "share_of_atoms": 0.333, "formation_energy_eV_per_atom": -0.671, "structure_is_from": "the Materials Project"}], "energy_above_that_mixture_meV_per_atom": -8}, "structure": {"cell": {"a": 3.825, "c": 11.475}, "sites": [["Ti", "2g", 0, 0, 0.3377], ["W", "1a", 0, 0, 0], ["Rh", "1c", 0.5, 0.5, 0], ["Rh", "2e", 0, 0.5, 0.5], ["Rh", "2h", 0.5, 0.5, 0.3323], ["Rh", "4i", 0, 0.5, 0.1638]], "relaxed_in": "r²SCAN", "before_relaxation": {"source": "a calculated one from the Alexandria database", "space_group": "P4/mmm", "cell": {"a": 3.859, "c": 11.581}, "sites": [["Ti", "2g", 0, 0, 0.3377], ["W", "1a", 0, 0, 0], ["Rh", "1c", 0.5, 0.5, 0], ["Rh", "2e", 0, 0.5, 0.5], ["Rh", "2h", 0.5, 0.5, 0.3324], ["Rh", "4i", 0, 0.5, 0.1643]]}}, "notes_on_the_results": {"notes": ["The relaxed crystal is itself among the listed phases, one from Alexandria.", "No lower state came from starting with parallel spins."]}, "run_times": {"relaxation_and_ground_state": ["The learned potential PET-MAD, first guess at the structure, which DFT may not use (12 atoms): 12 s on 4 vCPUs (AMD EPYC).", "r²SCAN single point, 5 runs (12 atoms): from 11 s (243 k-points, light settings) to 38 s (486 k-points) on 4 vCPUs (Intel Xeon), summing to 2.1 min.", "r²SCAN relaxation, 2 runs (12 atoms): 9 s (486 k-points, 3 steps) and 13 s (256 k-points, 5 steps) on 16 vCPUs (Intel Xeon).", "r²SCAN single point with band energies (12 atoms, 256 k-points, bands at 126 k-points): 14 s on 16 vCPUs (Intel Xeon).", "r²SCAN single point with density of states (12 atoms, 128 k-points, 1,024-point k-mesh for the density of states): 33 s on 4 vCPUs (Intel Xeon).", "r²SCAN+SOC single point with density of states (12 atoms, 128 k-points, 1,024-point k-mesh for the density of states): 34 s on 16 vCPUs (Intel Xeon).", "Together these used 30 vCPU-minutes."]}}